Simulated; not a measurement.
{"formula": "TlSbS2", "space_group": "P-1", "property": "the gap and the moments in a hybrid functional", "method": {"name": "a hybrid functional, starting from the crystal as relaxed in r²SCAN+rVV10", "program": "dft", "settings": {"hybrid": "PBE0"}, "run_in": "PBE0", "as_run": ["The DFT code calculated the crystal as relaxed in r²SCAN+rVV10, with no atom moved, in PBE0, which has 25% exact exchange at every range, with the rest of exchange and correlation from PBE."], "in_general": "Bands and any moments are made self-consistent in the hybrid from the ground state's magnetic order, with atoms held and without spin–orbit coupling. The less a crystal screens, the more exact exchange it needs. In our tests against 125 nonmagnetic solids' measured gaps, HSE06 was mostly nearer where PBE0 gave under 5 eV, which averaged 0.5 too wide. PBE0 was nearer above. Beyond 6.5 eV both fell short. The DFT code gives the levels and the moments, and our own scripts find the band edges among them.", "caveats": ["Spin–orbit coupling, which is left out, may narrow this gap. In our tests on 202 insulators with thallium, pooled over methods from PBE and r²SCAN to hybrids and G₀W₀, it took 0.15 eV off the gap in the median, and up to 1.0."]}, "notes": ["The DFT code calculated the crystal as relaxed in r²SCAN+rVV10, with no atom moved, in PBE0, which has 25% exact exchange at every range, with the rest of exchange and correlation from PBE."], "structure": {"cell": {"a": 6.148, "b": 6.319, "c": 11.78, "alpha": 101.37, "beta": 97.6, "gamma": 104.03}, "sites": [["Tl", "2i", 0.0606, 0.3087, 0.1613], ["Tl", "2i", 0.3987, 0.7169, 0.5841], ["Sb", "2i", 0.095, 0.2168, 0.6556], ["Sb", "2i", 0.468, 0.7854, 0.0939], ["S", "2i", 0.0877, 0.1824, 0.4058], ["S", "2i", 0.1271, 0.2134, 0.8803], ["S", "2i", 0.4863, 0.8125, 0.8613], ["S", "2i", 0.499, 0.7795, 0.3251]], "relaxed_in": "r²SCAN+rVV10", "starting_structure": "a measured one from the Crystallography Open Database"}, "values": {"band_gap_by_PBE0_in_eV": 2.51}, "notes_on_the_results": {"notes": ["Band gap (PBE0): 2.51 eV, direct, at a point near k = (−0.44, 0.13, 0.18). Spin–orbit coupling, which is left out, may narrow this gap. In our tests on 202 insulators with thallium, pooled over methods from PBE and r²SCAN to hybrids and G₀W₀, it took 0.15 eV off the gap in the median, and up to 1.0. r²SCAN+rVV10's own gap is 1.50 eV, and its least direct gap is 1.52 eV. Here k is in the reciprocal axes of the conventional cell."]}, "run_times": {"this_calculation": ["PBE0 single point with band energies (16 atoms, 50 k-points, bands at 11 k-points): 94 s on 32 vCPUs (Intel Xeon)."]}}